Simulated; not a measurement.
{"formula": "NpOs2Si2", "space_group": "I4/mmm", "property": "electric field gradients and quadrupole couplings", "method": {"name": "r²SCAN", "program": "dft", "known_error": "These runs use the DFT code's usual PAW data, as the ground state did."}, "notes": ["The gradients are for atoms at rest. Vzz is the tensor's principal value of largest size. A coupling is the size of eQVzz/h, for the isotope's tabulated quadrupole moment Q (Stone, IAEA, INDC(NDS)-0833, 2021).", "Spin–orbit coupling is left out, which can move the gradients at and beside Np and Os. In our tests it moved some heavy elements' by next to nothing, and Bi's in Bi₂Se₃ by over half.", "We haven't compared a gradient at Os with measurement, so the known error doesn't cover it.", "The gradients are those of the magnetic state, whose order, uneven filling of the orbitals or slight distortion can give a site a gradient or an asymmetry that the structure's symmetry forbids. Where it makes a site's atoms differ, the largest is given. An NQR line leaves out the hyperfine field of that order, which would split it.", "The remaining notes are on the crystal's structure and ground state.", "A partly filled 5f shell has several states in r²SCAN, and a calculation can end in one that is up to 0.1 eV per atom above the lowest, with another gap and another ranking of the magnetic orders. In our tests, r²SCAN's volumes for metals with moments on uranium, plutonium or americium ran from 6% too small to 15% too large.", "The ground state's moments on neptunium are the spins alone, without the orbital moments that spin–orbit coupling brings. The real moments on neptunium, and their order, may be quite different, and in many such metals they vanish.", "DFT can miss strong correlation in the 5f bands of neptunium, so the real states at the Fermi level may be quite different.", "r²SCAN can give a metal moments that are too large, or that the real one lacks, and can choose the wrong order."], "caution": "Some of these results are doubtful; see the notes after them.", "values": {"sites": {"Np": {"Vzz_1e21_V_per_m2": null}, "Os": {"Vzz_1e21_V_per_m2": 13.7, "asymmetry": 0.09, "Vzz_axis": "along c", "isotope": "189Os", "quadrupole_coupling_size_MHz": 285, "highest_NQR_line_MHz": 143}, "Si": {"Vzz_1e21_V_per_m2": 1.9, "asymmetry": 0.02}}}, "structure": {"cell": {"a": 4.183, "c": 9.662}, "sites": [["Np", "2a", 0, 0, 0], ["Os", "4d", 0, 0.5, 0.25], ["Si", "4e", 0, 0, 0.3699]], "relaxed_in": "r²SCAN", "starting_structure": "a calculated one from the Materials Project"}, "ground_state": {"method": "r²SCAN", "program": "dft", "energy_above_hull_meV_per_atom": 0, "magnetic_order": "ferromagnetic", "kind_of_order_is_decided_in_this_method": false}, "notes_on_the_results": {"notes": ["In 10²¹ V/m², Vzz comes out as −44.0 (asymmetry 0.20) at Np. That isn't given as a value, since the f shell may be partly filled, and this calculation can't be relied on for which of its orbitals are filled.", "At Os, a coarser mesh of k-points changes the gradient by 8%.", "By Löwdin's projections in the DFT code, Os's d orbitals hold 7.19 electrons, and dxy + dx²−y² − (dxz + dyz)/2 − dz² is −0.13, with z along the axis of Vzz. These counts move charge from anions to cations, so they compare only between sites with like neighbours, and to about 0.03 electron. A positive imbalance makes Vzz more positive, but uneven p orbitals, which aren't counted, often outweigh it.", "At Si, a coarser mesh of k-points may change the gradient by up to a quarter, or by 0.04 × 10²¹ V/m² where it is small."]}, "run_times": {"this_property": ["r²SCAN single point with electric field gradients (10 atoms, 2,400 k-points, spin-polarised): 3.0 min on 16 vCPUs (Intel Xeon).", "r²SCAN single point with electric field gradients on a coarser k-mesh as a check (10 atoms, 11×11×11 k-mesh, spin-polarised): 95 s on 16 vCPUs (Intel Xeon).", "r²SCAN single point (10 atoms, 576 k-points, spin-polarised): 2.0 min on 16 vCPUs (AMD EPYC).", "Together these used 1.8 vCPU-hours."]}}